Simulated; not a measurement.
{"film": "amorphous In–Ga oxide (In:Ga = 1:1)", "defect": "an oxygen vacancy", "method": "Plane-wave PAW DFT in VASP 6.6.1, with the potentials In_d, Ga_d_GW, Zn, O and H, at 450 eV, in a periodic amorphous cell of about 72 metal atoms, made self-consistent at the one k-point (¼, ¼, ¼). Each run begins with a rough one in PBEsol, which in a charged cell gives a BRMIX warning, as it starts from neutral atoms. Every run is a single point at a structure that r²SCAN relaxed in our DFT code, in a cell that a learned potential had quenched. A defect's structure is a minimum from a search about one site. It needn't be the lowest there, nor its charge the stable one. The cell has one defect for about 100 O, and a uniform background cancels any charge. Its O are matched to the perfect film's by the least movement, which also names any vacant site, and a distance from the defect is from the nearest of that site and its H. r²SCAN and LAK are meta-GGAs, and HSE06 is a screened hybrid. A quadrupole coupling, as NMR sees it, is C_Q = eQV_zz/h, where V_zz is the largest principal value in size of the electric field gradient at the nucleus, with the atoms at rest and no spin. η is that tensor's asymmetry, from 0 to 1, and near 1 the sign of C_Q means little. Q is 2.85783 for ²H, −25.58 for ¹⁷O, 772 for ¹¹⁵In, 107 for ⁷¹Ga and 122 for ⁶⁷Zn, in mb (Pyykkö, Mol. Phys. 116, 1328, 2018), the last good to 8%. The cores are frozen, so their polarisation is left out. The atoms described are any H, any hydroxyl's O, the nearest metal to any H on metal and, where electrons are trapped, the nearby metal or pair of metals whose spheres gain most s electrons in r²SCAN. Beside an H, those must also match the metals that hold the electrons in our DFT code. If that leaves no O or no metal, the most changed one is added, which is that within 4 Å whose 1s level the defect moves most, up or down. In, Ga and Zn count as bonded to O within 2.65, 2.35 and 2.5 Å, and to H within 2.45, 2.2 and 2.25, and H to O within 1.3.", "film's_making": "The film is modelled by 8 cubic, periodic and stoichiometric cells of 180 atoms, with no surface and no hydrogen of their own. A learned potential cooled each from a melt, at 10 K/ps from 1,900 to 700 K, at no pressure. r²SCAN relaxed the cells to zero pressure, though a cube keeps a shear stress of about 1 GPa, and aged them: it put a vacancy (neutral, and +2) or a proton at each O, or a hydride beside each metal atom, relaxed, undid that and relaxed again, and kept any form that was over 0.04 eV lower with no O–O or metal–metal bond. A wider search can still find lower ones. A sputtered or ALD film isn't made so, and its structure may differ.", "known_errors": "Against PySCF's r²SCAN with all electrons in 11 small molecules, the gradients at In, Ga and Zn were on average 10 to 12% too small with the usual potentials, and 2 to 4% with semicore ones, which free the next s and p shells. With either they were about 4% too small at O, and 3% too large at H. In four cells of amorphous InGaZnO₄, semicore potentials raised In's by 10%, Ga's by 9% and Zn's by 4%. No value here is corrected for that. In five defects' cells with the usual potentials, a cutoff of 600 eV or four k-points moved an element's in r²SCAN by under 1% on average. No larger cell was tried, and no second code has repeated a film.", "lab_check": "Against seven measured couplings of Zn, Ga and O in crystalline oxides and hydroxides, r²SCAN's median miss was 20%, which misses our bar of 15%, LAK's 20% and HSE06's 18%. r²SCAN's were 20 to 26% too small at three Ga, 43% at the one Zn, and up to 17% too large at three O. With semicore potentials, which we tried afterwards, its median miss was 18%. We found none at In or H, or in a film.", "series": "Quadrupole couplings: oxygen vacancies in amorphous In–Ga oxide (In:Ga = 1:1)", "cell": {"name": "cell 4, site 131", "atoms_with_no_defect": "In36 Ga36 O108", "side_Å": 13.31, "film's_density_g/cm³": 6.02}, "charge": "0", "metals_about_the_vacant_site_in_the_perfect_film": "In2Ga", "atoms_within_4_Å_of_the_defect_or_described_below,_by_their_numbers_in_this_cell,_xyz_in_Å": "the vacant site: 0.00 0.00 0.00; Ga 51: 0.03 1.05 -1.29; In 29: 0.76 0.76 1.57; In 7: -1.55 -1.14 0.66; O 100: -0.91 -0.22 2.60; O 109: 1.55 0.63 -2.31; O 103: 2.63 1.05 0.66; O 150: -2.90 0.02 -0.50; O 148: -1.14 0.68 -2.71; O 127: -0.26 2.89 -1.04; O 121: -0.25 2.49 2.14; O 140: -1.50 -2.88 -0.57; O 131: 2.78 -1.70 -0.69; O 114: 0.06 -1.89 -2.96; O 115: -0.76 -2.97 1.90; Ga 48: 3.66 -0.17 -0.23; In 14: 2.09 -1.43 -2.67; Ga 46: -1.91 3.47 -0.52", "about_this_form": ["This form is a minimum in r²SCAN, but not in HSE06. Relaxing it in HSE06 in our DFT code led to another structure, with a move of 0.6 Å. All values here, HSE06's included, are at r²SCAN's structure."], "nuclei": [{"nucleus": "¹⁷O of atom 100", "is": "the most changed O within 4 Å", "neighbours_(and_how_many_O_each_metal_has)": "In at 2.19 Å (4 O), In at 2.20 Å (5 O), In at 2.21 Å (6 O), In at 2.24 Å (5 O)", "from_the_defect_Å": 2.76, "in_the_perfect_film": "In at 2.17 Å (5 O), In at 2.17 Å (5 O), In at 2.19 Å (6 O), In at 2.31 Å (6 O)", "moved_from_there_Å": 0.03, "in_the_perfect_film_in_r²SCAN": {"C_Q_MHz": -1.72, "η": 0.8}, "C_Q_MHz": {"r²SCAN": 1.73, "LAK": 1.6, "HSE06": 1.79}, "η": {"r²SCAN": 0.28, "LAK": 0.33, "HSE06": 0.28}}, {"nucleus": "⁷¹Ga of atom 51", "is": "a metal with a share of the trapped electrons", "neighbours": "O at 1.88, 1.88 and 1.88 Å; nearest metal In at 2.97 Å", "from_the_defect_Å": 1.67, "in_the_perfect_film": "O at 1.83, 1.85, 1.85 and 1.85 Å; nearest metal Ga at 3.03 Å", "moved_from_there_Å": 0.2, "s_electrons_gained_in_r²SCAN": 0.07, "in_the_perfect_film_in_r²SCAN": {"C_Q_MHz": 12.8, "η": 0.17}, "C_Q_MHz": {"r²SCAN": 12.8, "LAK": 12.8, "HSE06": 13.0}, "η": {"r²SCAN": 0.52, "LAK": 0.5, "HSE06": 0.54}}, {"nucleus": "¹¹⁵In of atom 29", "is": "a metal with a share of the trapped electrons", "neighbours": "O at 2.09, 2.10, 2.19 and 2.21 Å; nearest metal Ga at 2.97 Å", "from_the_defect_Å": 1.91, "in_the_perfect_film": "O at 2.09, 2.09, 2.09, 2.13 and 2.17 Å; nearest metal Ga at 3.21 Å", "moved_from_there_Å": 0.21, "s_electrons_gained_in_r²SCAN": 0.06, "in_the_perfect_film_in_r²SCAN": {"C_Q_MHz": 254, "η": 0.13}, "C_Q_MHz": {"r²SCAN": 216, "LAK": 217, "HSE06": 232}, "η": {"r²SCAN": 0.57, "LAK": 0.5, "HSE06": 0.52}}], "other_atoms_within_4_Å": {"columns": "the atom (and its neighbours), its distance from the defect in Å, C_Q in MHz in the perfect film in r²SCAN, the same here in r²SCAN, LAK and HSE06, and η here in r²SCAN", "rows": ["In 7 (5 O, was 6 O) 2.03 -179 64 62 69 0.19", "O 109 (In2Ga) 2.85 5.23 5.38 5.09 5.57 0.30", "O 103 (InGa2) 2.90 5.71 5.73 5.36 5.91 0.06", "O 150 (In3) 2.94 4.04 4.30 3.98 4.50 0.33", "O 148 (InGa2) 3.02 5.72 5.85 5.46 6.09 0.31", "O 127 (Ga3) 3.09 6.26 6.38 6.01 6.56 0.44", "O 121 (In3) 3.29 5.52 5.79 5.35 6.06 0.55", "O 140 (In2Ga) 3.29 4.74 4.85 4.57 5.07 0.67", "O 131 (In2Ga) 3.33 4.24 3.86 3.52 4.09 0.55", "O 114 (InGa2) 3.51 5.44 5.31 4.90 5.55 0.33", "O 115 (In4) 3.61 -3.30 -3.26 -3.05 -3.44 0.20", "Ga 48 (4 O) 3.67 5.3 -4.8 -4.7 -4.9 0.98", "In 14 (6 O) 3.68 -141 152 150 161 0.97", "Ga 46 (4 O) 4.00 -19.0 -19.4 -19.5 -20.4 0.57"]}, "run_times": ["r²SCAN ground state, with core levels and field gradients, in VASP, 2 runs (179 to 180 atoms): 750 to 800 s each on 16 vCPUs (AMD EPYC).", "LAK ground state, with core levels and field gradients, in VASP (179 atoms): 826 s on 16 vCPUs (Intel Xeon).", "HSE06 ground state, with core levels and field gradients, in VASP (179 atoms): 2,988 s on 16 vCPUs (Intel Xeon)."]}